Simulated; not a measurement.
{"series": "one dangling bond's passivants (at H98, a dangling bond on Ge, backed by three Ge) in a stack of GeO₂ on Ge(001) (model 2), by the passivant", "what_changes": "the passivant", "about": "These values are gathered from the members' own records, and the series may have further members that aren't given here. A pair of members is compared in the methods that have both. The methods disagree on it if two put it in opposite orders, each by more than any stated margin, and it's otherwise too close to tell if one is within that margin. Signs are counted likewise. A percentage is null where the mean size is within the margin. Agreement between methods doesn't show that they're right.", "quantities": [{"quantity": "the binding energy against the free atoms or radicals, in eV, with the Fermi level at mid-gap in Ge", "methods_and_checks": ["Plane-wave PAW DFT, with waves that fade out about a cutoff of 510 eV and end at 561, the one k-point (¼, ¼, ¼) and 0.01 eV of Gaussian smearing. The meta-GGA r²SCAN and the screened hybrid HSE06 each relaxed all the atoms, at a fixed lattice. The learned potential PET-MAD proposed the forms. Each defect is in its lowest held charge, and a group such as OH is whole unless a note says otherwise. A layer's band edges are calculated apart, in the same functional on a k-mesh, and lined up by the potential at its inner atoms. They are the bulk material's, and lack a thin layer's confinement, though a monolayer's are those of the lone sheet. A crystal's have r²SCAN's shift from spin–orbit coupling, which nothing else has, and a glass's lie in the tails of its bands. Against 10 measured activation energies of H₂'s reaction with dangling bonds and of the H's loss, with zero-point terms, HSE06 was 0.35 eV off on average (16% of their size). That missed our marks, but beat predicting no change between like cases. The others' mean misses were: HISS 0.36 eV (17%), r²SCAN 0.39 eV (18%). At the Si and Ge of a channel, its barriers counted from H₂ in the gas were on average 0.33 eV too low (21%), and its energies to free an H atom 0.48 eV too high (18%). Some of the measured barriers count from H₂ dissolved in the oxide, which could move that first error by 0.1 eV (6%) either way. Those are all in Si, SiGe, SiC or SiO₂, and no other material's, passivant's or step's energy was checked. r²SCAN's anharmonic X–H stretches were on average 2.6% from 12 measured ones, some of them on free surfaces. That failed our check, as it did no better between like cases than predicting no change. Against 10 measured levels of dangling bonds at Si and SiC under SiO₂, HSE06 was 0.58 eV off on average (28% of the gap). That failed our check, as it did no better between like cases than predicting no change. On Si its +1/0 levels were on average 0.31 eV too low (28%), and its 0/−1 levels 0.13 eV too high (12%). On SiC those of a C adatom over a second-layer C, which may not be the measured centre, were 2.01 eV too high (62%). Against 46 measured levels of main-group defects in bulk crystals, placed in the middle of such stacks' channels, HSE06 gave a value for 43, and was 0.13 eV off on average (7% of the gap). That missed our marks, but beat predicting no change between like cases. Against 24 measured levels of transition metals placed likewise, HSE06 was 0.18 eV off on average (13% of the gap). That passed our check. Against 9 measured levels in insulators, which are less surely assigned, HSE06 gave a value for 7, and was 0.54 eV off on average (8% of the insulator's calculated gap), mostly too low. That missed our marks, but beat predicting no change between like cases. Against 36 measured valence offsets at insulators, HSE06 was 0.73 eV off on average (36% of their size), mostly too low. That missed our marks, but beat predicting no change between like cases. HSE06's isotropic hyperfine couplings were a median of 22% from 9 measured ones. That missed our marks, but beat predicting no change between like cases. For GeO₂ on Ge(001) (model 2), the HSE06 barrier for holes from Ge into amorphous GeO₂, as a mean over its interfaces, is 0.71 eV (18%) under the median of 3 laboratories' measurements, which span 0.9 eV. "], "members": [{"member": "F", "note": "At mid-gap HSE06 has the charge −1 when bare, and 0 with the passivant. The stack was built round an H atom at this site, so a larger passivant may have less room than one that was there as the insulator grew.", "HSE06": 4.31, "HISS": 4.55, "r²SCAN": 4.47}, {"member": "H", "note": "At mid-gap HSE06 has the charge −1 when bare, and 0 with the passivant.", "HSE06": 2.78, "HISS": 3.01, "r²SCAN": 2.81}], "agreement": {"margin": 0.05, "all methods": {"on_each_member's_sign": {"agree": 2, "disagree": 0}, "on_each_pair's_order": {"agree": 1, "disagree": 0}}, "HISS against HSE06": {"on_each_member's_sign": {"agree": 2, "disagree": 0}, "on_each_pair's_order": {"agree": 1, "disagree": 0}, "mean_difference": 0.235, "mean_absolute_difference_as_percent_of_the_mean_size": 6.6, "mean_absolute_difference_in_changes_between_members_as_percent_of_their_mean_size": 0.7}, "r²SCAN against HSE06": {"on_each_member's_sign": {"agree": 2, "disagree": 0}, "on_each_pair's_order": {"agree": 1, "disagree": 0}, "mean_difference": 0.095, "mean_absolute_difference_as_percent_of_the_mean_size": 2.7, "mean_absolute_difference_in_changes_between_members_as_percent_of_their_mean_size": 8.5}}}, {"quantity": "the energy that passivation takes up, in eV, with atoms exchanged with their elements and the Fermi level at mid-gap in Ge", "methods_and_checks": ["Plane-wave PAW DFT, with waves that fade out about a cutoff of 510 eV and end at 561, the one k-point (¼, ¼, ¼) and 0.01 eV of Gaussian smearing. The meta-GGA r²SCAN and the screened hybrid HSE06 each relaxed all the atoms, at a fixed lattice. The learned potential PET-MAD proposed the forms. Each defect is in its lowest held charge, and a group such as OH is whole unless a note says otherwise. A layer's band edges are calculated apart, in the same functional on a k-mesh, and lined up by the potential at its inner atoms. They are the bulk material's, and lack a thin layer's confinement, though a monolayer's are those of the lone sheet. A crystal's have r²SCAN's shift from spin–orbit coupling, which nothing else has, and a glass's lie in the tails of its bands. Against 10 measured activation energies of H₂'s reaction with dangling bonds and of the H's loss, with zero-point terms, HSE06 was 0.35 eV off on average (16% of their size). That missed our marks, but beat predicting no change between like cases. The others' mean misses were: HISS 0.36 eV (17%), r²SCAN 0.39 eV (18%). At the Si and Ge of a channel, its barriers counted from H₂ in the gas were on average 0.33 eV too low (21%), and its energies to free an H atom 0.48 eV too high (18%). Some of the measured barriers count from H₂ dissolved in the oxide, which could move that first error by 0.1 eV (6%) either way. Those are all in Si, SiGe, SiC or SiO₂, and no other material's, passivant's or step's energy was checked. r²SCAN's anharmonic X–H stretches were on average 2.6% from 12 measured ones, some of them on free surfaces. That failed our check, as it did no better between like cases than predicting no change. Against 10 measured levels of dangling bonds at Si and SiC under SiO₂, HSE06 was 0.58 eV off on average (28% of the gap). That failed our check, as it did no better between like cases than predicting no change. On Si its +1/0 levels were on average 0.31 eV too low (28%), and its 0/−1 levels 0.13 eV too high (12%). On SiC those of a C adatom over a second-layer C, which may not be the measured centre, were 2.01 eV too high (62%). Against 46 measured levels of main-group defects in bulk crystals, placed in the middle of such stacks' channels, HSE06 gave a value for 43, and was 0.13 eV off on average (7% of the gap). That missed our marks, but beat predicting no change between like cases. Against 24 measured levels of transition metals placed likewise, HSE06 was 0.18 eV off on average (13% of the gap). That passed our check. Against 9 measured levels in insulators, which are less surely assigned, HSE06 gave a value for 7, and was 0.54 eV off on average (8% of the insulator's calculated gap), mostly too low. That missed our marks, but beat predicting no change between like cases. Against 36 measured valence offsets at insulators, HSE06 was 0.73 eV off on average (36% of their size), mostly too low. That missed our marks, but beat predicting no change between like cases. HSE06's isotropic hyperfine couplings were a median of 22% from 9 measured ones. That missed our marks, but beat predicting no change between like cases. For GeO₂ on Ge(001) (model 2), the HSE06 barrier for holes from Ge into amorphous GeO₂, as a mean over its interfaces, is 0.71 eV (18%) under the median of 3 laboratories' measurements, which span 0.9 eV. "], "members": [{"member": "F", "note": "At mid-gap HSE06 has the charge −1 when bare, and 0 with the passivant. The stack was built round an H atom at this site, so a larger passivant may have less room than one that was there as the insulator grew.", "HSE06": -3.53, "HISS": -3.9, "r²SCAN": -3.62}, {"member": "H", "note": "At mid-gap HSE06 has the charge −1 when bare, and 0 with the passivant.", "HSE06": -0.51, "HISS": -0.75, "r²SCAN": -0.48}], "agreement": {"margin": 0.05, "all methods": {"on_each_member's_sign": {"agree": 2, "disagree": 0}, "on_each_pair's_order": {"agree": 1, "disagree": 0}}, "HISS against HSE06": {"on_each_member's_sign": {"agree": 2, "disagree": 0}, "on_each_pair's_order": {"agree": 1, "disagree": 0}, "mean_difference": -0.305, "mean_absolute_difference_as_percent_of_the_mean_size": 15.1, "mean_absolute_difference_in_changes_between_members_as_percent_of_their_mean_size": 4.3}, "r²SCAN against HSE06": {"on_each_member's_sign": {"agree": 2, "disagree": 0}, "on_each_pair's_order": {"agree": 1, "disagree": 0}, "mean_difference": -0.03, "mean_absolute_difference_as_percent_of_the_mean_size": 3.0, "mean_absolute_difference_in_changes_between_members_as_percent_of_their_mean_size": 4.0}}}]}